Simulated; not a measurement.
{"formula": "K3Fe5F15", "space_group": "Pbam", "property": "magnetic moments under pressure", "method": {"name": "r²SCAN+U (U = 2.5 eV on Fe), from cells of slightly less and more volume with the shape and atoms relaxed, at 0 K", "program": "dft", "known_error": "In our tests of r²SCAN on three strongly magnetic metals, the net moment's fall with pressure was within 12% of the measured one in two of them, but three times too small in YFe₂, and in 29 crystals whose d ln m/d ln V was 1 or more, another meta-GGA found no magnetic order in half, and typically differed by a factor of two in the rest."}, "notes": ["The remaining notes are on the crystal's structure and ground state.", "r²SCAN+U can choose the wrong magnetic order, or give one to a crystal that really has none.", "With a U, an order of the d orbitals can distort a crystal far more than it really does."], "caution": "Some of these results are doubtful; see the notes after them.", "structure": {"cell": {"a": 12.637, "b": 12.838, "c": 7.958}, "sites": [["K", "4e", 0, 0, 0.2463], ["K", "8i", 0.1533, 0.3164, 0.2495], ["Fe", "2c", 0, 0.5, 0], ["Fe", "2d", 0, 0.5, 0.5], ["Fe", "4g", 0.0812, 0.7902, 0], ["Fe", "4g", 0.2147, 0.078, 0], ["Fe", "4h", 0.0794, 0.7906, 0.5], ["Fe", "4h", 0.2166, 0.0755, 0.5], ["F", "4f", 0, 0.5, 0.2422], ["F", "4g", 0.0058, 0.6512, 0], ["F", "4g", 0.0646, 0.1541, 0], ["F", "4g", 0.1331, 0.9362, 0], ["F", "4g", 0.1519, 0.4826, 0], ["F", "4g", 0.2234, 0.7316, 0], ["F", "4h", 0.0067, 0.6593, 0.5], ["F", "4h", 0.0634, 0.1492, 0.5], ["F", "4h", 0.1326, 0.9317, 0.5], ["F", "4h", 0.1537, 0.4781, 0.5], ["F", "4h", 0.22, 0.7307, 0.5], ["F", "8i", 0.078, 0.7942, 0.2559], ["F", "8i", 0.2054, 0.0836, 0.2513]], "relaxed_in": "r²SCAN+U (U = 2.5 eV on Fe)", "starting_structure": "a calculated one from the Materials Project"}, "values": {"log_moment_slope_with_log_volume": 0.05, "hydrostatic_bulk_modulus_GPa": 69.2}, "ground_state": {"method": "r²SCAN+U", "program": "dft", "energy_above_hull_meV_per_atom": 5, "magnetic_order": "ferrimagnetic"}, "notes_on_the_results": {"notes": ["With 2% less and more volume (steps of 0.02 in ln V), and the shape and atoms relaxed, in the same magnetic order, the pressure changes by +1.43 and −1.34 GPa, which is a bulk modulus of 69.2 GPa. Each 1% of volume changes a by 0.48%, b by 0.28% and c by 0.24%.", "The integral of the spin density's size, which is 0.92 μB per atom, changes by −0.09% when squeezed and by +0.10% when stretched, so d ln m/d ln V is 0.05. The net moment changes by −0.014 and +0.013 μB per formula unit.", "Its elastic constants didn't settle whether the structure is mechanically stable, and these results are for it with its symmetry kept.", "The remaining notes are on the crystal's structure and ground state.", "The crystal's relaxation began in space group Pba2 with 46 atoms in the primitive cell, and didn't keep that symmetry.", "The ground state's Fermi level lies about 0.3 eV above a gap of about 1.8 eV, with 12 electrons between them for every 92 atoms, and less than 0.1 eV below a gap of about 0.6 eV, with 2 holes between them for every 92 atoms.", "The crystal comes out as a metal with its U, which suits insulators: a U favours moments, and an order of charges or orbitals that would open a gap can be missed."]}, "run_times": {"this_property": ["r²SCAN+U relaxation in a fixed cell, 6 runs (92 atoms, 72 k-points, spin-polarised): from 29 min (8 steps) to 51 min (7 steps) on 16 vCPUs (Intel Xeon), summing to 3.8 h."]}}